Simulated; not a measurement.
{"material": "amorphous SiO₂/largely crystalline HfO₂ with an oxide layer of 50% B and 50% Ra", "family": "dipole layers between amorphous silica and largely crystalline hafnia", "design": {"dopant": "Ra", "codopant": "B", "share": 50}, "added_cations_1e14_per_cm2": {"B": 3.63, "Ra": 3.63}, "method": "Learned potentials made this structure. NEP89 quenched the two films, and PET-MAD relaxed them, and then, with every mass set to 25 u, melted the middle of the stack at 5000 K, held it at 3200 K for 4.5 ps, cooled it to 1400 K in 9 ps and then to 100 K, and relaxed it. r²SCAN at 500 eV (PAW, Γ point, dipole correction) then relaxed it for up to 12 steps, towards 0.12 eV/Å. Atoms tagged 0 stayed where the potentials put them, and those tagged 2 moved as one body. The undoped stacks' and crystalline oxides' values were calculated beforehand in the DFT code, with the same PAW files. A threshold shift is the vacuum step of a blank, which is the same stack with a layer of HfO₂, less this stack's.", "check_against_measurements": "This method missed its check: for six elements, differences between mean shifts were 0.32 V off, where 0.25 was allowed and predicting no change gives 0.44. That supports a large change's direction, and not its size. The other quantities are unchecked. No measured shift was compared for B. No measured shift was compared for Ra.", "limits": "There is no silicon channel, gate metal or fixed charge, and the layer was put at the interface by hand. The potentials have no explicit long-range electrostatics. PET-MAD's energies favour large dipoles more than r²SCAN's do, so it probably exaggerates differences between layers. The slab's free faces can set its gap. The melt's height is fixed by an assumed volume for each oxide, which the added thickness mostly repeats.", "note": "This is one small glass. Its step scatters from glass to glass by 0.6 to 1.2 V, depending on the layer, so only the mean of many is a prediction. A state's shares are as the DFT code divides it among the atoms, and another division would give other shares.", "zero_of_the_shifts": "The blank only adds HfO₂ to HfO₂, which should shift nothing, yet its vacuum step lies 0.26 ± 0.05 V from that of the stack with no layer, for an unknown cause. So the zero of these shifts is unsure by about that much, and those from the blank were mostly more negative than the measured ones.", "threshold_shift_of_all_cells_V": {"mean": -0.933, "standard_error": 0.08, "cells": 128, "mean_from_the_stack_with_no_layer": -0.669}, "r2SCAN": {"vacuum_step_hafnia_less_silica_eV": -0.24, "slab_gap_eV": 3.93, "highest_filled_state_shares": {"O": 0.94, "Si": 0.0, "Hf": 0.04, "B": 0.0, "Ra": 0.02}, "lowest_empty_state_shares": {"O": 0.69, "Si": 0.24, "Hf": 0.02, "B": 0.01, "Ra": 0.03}, "threshold_shift_V": -1.386, "largest_force_left_eV_per_angstrom": 0.077, "dopants": {"B": {"effective_coordination_number": 3.18, "oxygen_bond_angstrom": 1.401, "share_of_its_oxygens_on_Si": 0.27, "share_of_its_oxygens_on_Hf": 0.55}, "Ra": {"effective_coordination_number": 6.58, "oxygen_bond_angstrom": 2.803, "share_of_its_oxygens_on_Si": 0.27, "share_of_its_oxygens_on_Hf": 0.68}}, "Si_O_Si_bridges": 45, "oxygens_on_one_Si": 6, "O_O_bonds": 0}, "structure_from_the_learned_potentials": {"cell_angstrom": [10.5, 10.5, 29.0], "elements": "O Si O O O O O O O O O O O Si Si Si O O Si Si O O O O Si Si O Si Si O Si O Si O O O O Si O Si Si O O O Si O O O O O Si O O O O O O O Si O Si O Si O O Si Si Si Si O O O O Hf O O O Hf O O O Hf O O Hf O O Hf Hf O O Hf O O O O Hf O O O O Hf Hf O Hf O Hf Hf O Hf O O O Hf O O Hf O O Hf O O O Hf Hf O Hf O O O O Hf Hf O O Hf O O O O O Hf O O O O O O B O B Ra O O Ra O Ra O B O B Ra", "tags": "100110001110111100110010000011100110110001111101011010011110000111001100121121222111221122211111122121222221211212221121221121112212211221112221111111111111111111", "positions_angstrom": [[7.314, 9.286, 11.874], [8.002, 7.991, 5.928], [7.133, 3.147, 7.299], [8.011, 6.485, 9.352], [1.01, 6.448, 10.494], [8.863, 3.274, 5.391], [6.727, 7.056, 5.541], [1.797, 2.548, 8.378], [7.918, 5.682, 13.155], [3.309, 5.433, 10.82], [3.164, 7.94, 9.788], [3.029, 1.208, 6.464], [9.882, 10.375, 11.766], [5.853, 10.085, 11.775], [6.631, 4.659, 13.278], [1.806, 8.022, 14.238], [7.755, 9.486, 5.266], [6.931, 1.698, 5.042], [4.738, 4.821, 11.18], [3.117, 0.2, 13.173], [6.109, 5.636, 7.674], [7.339, 0.576, 7.402], [0.256, 2.215, 10.611], [2.779, 5.827, 8.279], [5.842, 5.8, 6.087], [6.678, 1.872, 8.169], [9.803, 2.257, 7.847], [6.895, 0.259, 5.843], [4.47, 8.793, 9.282], [1.653, 7.384, 12.768], [0.378, 6.766, 11.977], [10.271, 7.116, 8.059], [10.006, 3.238, 6.528], [9.615, 7.786, 11.994], [5.18, 5.177, 12.717], [5.298, 10.439, 5.846], [5.886, 5.45, 10.262], [6.327, 2.512, 11.174], [10.113, 4.796, 6.974], [2.876, 5.554, 6.68], [8.895, 7.682, 8.717], [7.014, 2.188, 9.729], [7.106, 3.465, 12.248], [5.092, 9.785, 10.398], [8.894, 9.106, 11.381], [2.013, 0.431, 11.939], [8.03, 8.326, 7.512], [4.855, 3.206, 10.977], [1.516, 6.285, 6.095], [3.3, 1.408, 14.195], [0.645, 0.639, 11.036], [4.183, 9.732, 8.011], [6.253, 1.122, 11.951], [0.881, 2.665, 5.879], [4.234, 6.1, 5.956], [9.008, 8.887, 9.787], [6.379, 4.372, 14.843], [4.6, 9.952, 12.857], [2.524, 6.428, 9.79], [3.01, 3.944, 6.486], [10.464, 6.344, 6.635], [6.355, 4.455, 5.271], [4.367, 0.51, 7.049], [10.311, 5.538, 12.941], [0.757, 0.276, 9.411], [6.422, 6.346, 9.06], [2.219, 2.569, 6.798], [7.271, 3.165, 5.686], [0.453, 1.869, 8.981], [5.663, 7.757, 9.006], [9.401, 7.14, 5.629], [5.075, 1.674, 7.952], [7.836, 9.767, 19.711], [9.156, 9.999, 23.53], [4.054, 9.919, 19.844], [8.96, 4.47, 17.906], [5.656, 8.535, 22.137], [8.727, 5.52, 19.85], [2.156, 0.758, 21.95], [2.157, 3.284, 22.139], [7.406, 0.792, 23.906], [7.61, 1.496, 17.348], [1.305, 7.09, 19.52], [7.681, 10.157, 16.601], [7.405, 7.417, 22.427], [3.904, 6.043, 23.898], [5.927, 0.776, 18.232], [5.368, 3.056, 19.265], [2.156, 10.0, 23.532], [3.907, 8.851, 23.958], [9.154, 0.753, 21.947], [5.981, 0.054, 20.065], [6.895, 4.629, 19.73], [9.834, 9.535, 18.071], [1.33, 1.733, 17.798], [7.347, 7.088, 20.38], [8.05, 8.576, 18.03], [3.906, 0.793, 23.902], [2.156, 8.534, 22.139], [1.245, 9.913, 19.815], [5.657, 6.01, 21.945], [2.182, 5.386, 19.905], [3.906, 2.168, 22.431], [9.156, 3.278, 22.142], [5.656, 4.752, 23.527], [7.403, 3.603, 23.957], [3.904, 7.419, 22.428], [0.175, 3.217, 18.477], [7.405, 8.851, 23.953], [2.667, 8.572, 19.12], [4.022, 2.01, 20.394], [0.407, 3.6, 23.957], [7.356, 6.964, 16.562], [5.657, 10.002, 23.53], [9.158, 8.53, 22.139], [0.403, 6.041, 23.907], [9.887, 0.176, 19.762], [3.842, 7.205, 20.275], [9.159, 6.002, 21.946], [2.62, 1.058, 19.188], [2.15, 6.007, 21.948], [3.906, 3.602, 23.956], [2.715, 10.001, 17.653], [7.315, 4.772, 16.602], [0.405, 7.413, 22.432], [4.982, 7.364, 16.029], [5.599, 6.274, 19.696], [2.466, 9.51, 14.123], [0.406, 8.85, 23.958], [7.405, 6.044, 23.898], [9.132, 7.01, 18.636], [2.156, 4.751, 23.53], [7.405, 2.166, 22.432], [0.136, 4.65, 20.038], [9.177, 1.651, 18.492], [0.406, 2.165, 22.431], [5.656, 3.285, 22.136], [5.945, 7.96, 18.24], [4.18, 4.695, 19.723], [0.542, 1.944, 20.205], [5.658, 0.759, 21.95], [9.156, 4.75, 23.53], [0.404, 0.79, 23.902], [6.894, 1.936, 20.247], [0.285, 3.398, 16.083], [3.881, 2.284, 17.982], [0.45, 8.211, 15.035], [3.045, 7.253, 17.452], [9.145, 5.349, 13.633], [5.695, 5.686, 17.588], [9.566, 3.532, 15.587], [4.768, 10.168, 16.123], [1.793, 4.475, 18.143], [9.173, 4.788, 14.949], [0.394, 0.226, 15.907], [8.505, 2.696, 15.828], [3.373, 3.619, 15.947], [2.863, 7.078, 15.081], [3.634, 7.217, 16.241], [6.38, 3.161, 17.379], [5.974, 7.042, 17.07], [0.376, 6.424, 16.857]]}, "structure_after_r2SCAN": {"cell_angstrom": [10.5, 10.5, 29.0], "elements": "O Si O O O O O O O O O O O Si Si Si O O Si Si O O O O Si Si O Si Si O Si O Si O O O O Si O Si Si O O O Si O O O O O Si O O O O O O O Si O Si O Si O O Si Si Si Si O O O O Hf O O O Hf O O O Hf O O Hf O O Hf Hf O O Hf O O O O Hf O O O O Hf Hf O Hf O Hf Hf O Hf O O O Hf O O Hf O O Hf O O O Hf Hf O Hf O O O O Hf Hf O O Hf O O O O O Hf O O O O O O B O B Ra O O Ra O Ra O B O B Ra", "tags": "100110001110111100110010000011100110110001111101011010011110000111001100121121222111221122211111122121222221211212221121221121112212211221112221111111111111111111", "positions_angstrom": [[7.394, 9.245, 11.859], [8.002, 7.991, 5.928], [7.133, 3.147, 7.299], [8.027, 6.479, 9.347], [1.042, 6.404, 10.397], [8.863, 3.274, 5.391], [6.727, 7.056, 5.541], [1.797, 2.548, 8.378], [8.02, 5.632, 13.078], [3.366, 5.416, 10.802], [3.221, 7.939, 9.794], [3.029, 1.208, 6.464], [9.953, 10.329, 11.718], [5.938, 10.033, 11.718], [6.739, 4.612, 13.202], [1.938, 7.901, 14.099], [7.755, 9.486, 5.266], [6.931, 1.698, 5.042], [4.786, 4.782, 11.171], [3.192, 0.064, 13.008], [6.109, 5.636, 7.674], [7.339, 0.576, 7.402], [0.305, 2.151, 10.594], [2.779, 5.827, 8.279], [5.842, 5.8, 6.087], [6.678, 1.872, 8.169], [9.803, 2.257, 7.847], [6.895, 0.259, 5.843], [4.518, 8.794, 9.271], [1.784, 7.276, 12.613], [0.452, 6.7, 11.905], [10.271, 7.116, 8.059], [10.006, 3.238, 6.528], [9.7, 7.738, 11.939], [5.293, 5.176, 12.667], [5.298, 10.439, 5.846], [5.922, 5.369, 10.21], [6.35, 2.463, 11.169], [10.113, 4.796, 6.974], [2.876, 5.554, 6.68], [8.895, 7.682, 8.717], [7.026, 2.136, 9.719], [7.195, 3.437, 12.141], [5.234, 9.822, 10.291], [8.966, 9.059, 11.369], [2.111, 0.296, 11.748], [8.03, 8.326, 7.512], [4.877, 3.16, 10.99], [1.516, 6.285, 6.095], [3.431, 1.315, 13.935], [0.706, 0.562, 10.954], [4.183, 9.732, 8.011], [6.294, 1.074, 11.961], [0.881, 2.665, 5.879], [4.234, 6.1, 5.956], [9.032, 8.886, 9.767], [6.509, 4.17, 14.714], [4.664, 9.775, 12.717], [2.574, 6.422, 9.792], [3.01, 3.944, 6.486], [10.464, 6.344, 6.635], [6.355, 4.455, 5.271], [4.367, 0.51, 7.049], [10.397, 5.432, 12.794], [0.748, 0.245, 9.313], [6.442, 6.323, 9.064], [2.219, 2.569, 6.798], [7.271, 3.165, 5.686], [0.457, 1.851, 8.965], [5.684, 7.73, 9.001], [9.401, 7.14, 5.629], [5.075, 1.674, 7.952], [8.097, 9.402, 19.424], [9.409, 9.59, 23.254], [4.307, 9.542, 19.592], [9.231, 4.106, 17.652], [5.909, 8.126, 21.86], [8.985, 5.184, 19.563], [2.409, 0.349, 21.674], [2.41, 2.874, 21.862], [7.66, 0.383, 23.629], [7.862, 1.199, 17.066], [1.518, 6.761, 19.328], [7.938, 9.89, 16.277], [7.658, 7.008, 22.15], [4.157, 5.634, 23.621], [6.206, 0.448, 17.976], [5.617, 2.677, 18.987], [2.409, 9.591, 23.255], [4.16, 8.442, 23.681], [9.407, 0.344, 21.67], [6.225, -0.334, 19.77], [7.147, 4.297, 19.345], [10.086, 9.164, 17.776], [1.592, 1.44, 17.514], [7.591, 6.694, 20.133], [8.297, 8.274, 17.696], [4.159, 0.384, 23.625], [2.409, 8.124, 21.863], [1.488, 9.586, 19.525], [5.91, 5.6, 21.668], [2.44, 5.059, 19.624], [4.159, 1.759, 22.154], [9.409, 2.869, 21.865], [5.909, 4.343, 23.25], [7.656, 3.194, 23.68], [4.158, 7.01, 22.152], [0.424, 2.88, 18.264], [7.658, 8.442, 23.677], [2.903, 8.232, 18.884], [4.286, 1.614, 20.104], [0.66, 3.191, 23.68], [7.542, 6.701, 16.292], [5.91, 9.592, 23.254], [9.411, 8.121, 21.862], [0.656, 5.632, 23.63], [10.126, -0.19, 19.463], [4.068, 6.815, 20.008], [9.412, 5.593, 21.669], [2.911, 0.697, 18.82], [2.403, 5.598, 21.671], [4.16, 3.193, 23.68], [2.997, 9.625, 17.385], [7.52, 4.514, 16.443], [0.658, 7.004, 22.155], [5.174, 7.253, 15.836], [5.841, 5.924, 19.417], [2.522, 9.417, 13.967], [0.66, 8.44, 23.681], [7.658, 5.635, 23.621], [9.319, 6.662, 18.341], [2.409, 4.342, 23.253], [7.658, 1.756, 22.155], [0.395, 4.304, 19.799], [9.473, 1.271, 18.134], [0.659, 1.756, 22.154], [5.909, 2.876, 21.859], [6.203, 7.678, 18.039], [4.444, 4.326, 19.432], [0.733, 1.59, 19.945], [5.912, 0.35, 21.673], [9.409, 4.341, 23.254], [0.657, 0.381, 23.625], [7.158, 1.571, 19.977], [0.539, 3.158, 15.697], [4.169, 1.889, 17.664], [0.551, 7.996, 14.836], [3.268, 6.865, 17.26], [9.246, 5.221, 13.511], [5.852, 5.444, 17.301], [9.783, 3.269, 15.31], [4.988, 10.065, 15.794], [2.032, 4.127, 17.896], [9.291, 4.558, 14.757], [0.447, 0.062, 15.649], [8.757, 2.384, 15.525], [3.482, 3.39, 15.74], [3.04, 6.991, 14.897], [3.838, 7.04, 16.052], [6.622, 2.852, 17.114], [6.165, 6.81, 16.833], [0.624, 6.115, 16.616]]}, "run_times": ["melt and quench of 2 cells with the learned potential PET-MAD, 64 runs (162 atoms): 3,363 to 5,382 s each on 4 vCPUs (AMD EPYC).", "r²SCAN relaxation, 128 runs (162 atoms): 277 to 1,927 s each on 16 vCPUs (AMD EPYC, Intel Xeon).", "HSE06 single point, 4 runs (162 atoms): 402 to 919 s each on 16 vCPUs (AMD EPYC, Intel Xeon)."]}